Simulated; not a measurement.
{"formula": "KSb(PO4)2", "space_group": "R-3", "property": "large polarons", "method": {"name": "r²SCAN, by Fröhlich's model and Feynman's solution of it, from the band masses, the Born charges and the vibrations at Γ", "program": "dft", "known_error": "In our tests on six simple semiconductors and halides, the electrons' coupling lay within 20% of the value that follows from measurements in five (listed by Devreese, arXiv:cond-mat/0004497) and was half of it in CuCl (whose measured phonon we took from memory), and holes, edges of d or f bands and compounds of Pb, Bi or Po weren't tested."}, "notes": ["Spin–orbit coupling is left out. Where an edge is made of the levels of Sb, other than s levels, it can change that carrier's mass severalfold, and the other values change with the mass.", "Masses are in electron masses, at the polar phonons' energy from each band edge, and α is the Fröhlich coupling. The model leaves out short-range forces, which can trap a carrier whatever its α.", "Here k is in the reciprocal vectors of the cell that is given.", "The remaining notes are on the crystal's structure and ground state.", "The gap in r²SCAN is typically 20 to 30% too narrow, by our tests."], "values": {"electron_frohlich_coupling": 4.44, "electron_polaron_binding_meV": 226, "electron_polaron_mass_m_e": 2.9, "hole_frohlich_coupling": 7.89, "hole_polaron_binding_meV": null, "hole_polaron_mass_m_e": null, "mean_longitudinal_polar_phonon_meV": 48}, "structure": {"cell": {"a": 4.784, "c": 25.423}, "sites": [["K", "3a", 0, 0, 0], ["Sb", "3b", 0, 0, 0.5], ["P", "6c", 0, 0, 0.2355], ["O", "6c", 0, 0, 0.2936], ["O", "18f", 0.017, 0.3787, 0.8792]], "relaxed_in": "r²SCAN", "starting_structure": "a calculated one from the Materials Project"}, "ground_state": {"method": "r²SCAN", "program": "dft", "energy_above_hull_meV_per_atom": 0, "magnetic_order": "none"}, "notes_on_the_results": {"notes": ["ε∞ is 2.63 and ε₀ is 7.17, and 1/ε∞ − 1/ε₀, as a mean over directions, is 0.241. The longitudinal polar modes that screen most lie between 13 and 135 meV. One mean stands for them only roughly.", "Electrons, at Γ: the conductivity mass is 0.96, and α uses ⟨√m⟩² = 0.97. Summed over the polar modes, α is 4.44, and with a mean phonon of 48 meV the length √(ħ/2mω) is 9.1 Å. The polaron is bound by 226 meV, and its mass is 2.9.", "Holes, at the zone-boundary point k = (0, 0, 1.5): the conductivity mass is 3.1, and α uses ⟨√m⟩² = 3.1, over 2 bands. Summed over the polar modes, α is 7.89, and with a mean phonon of 49 meV the length √(ħ/2mω) is 5.0 Å. The polaron is bound by 465 meV, and its mass is 180. With the band's anisotropy, the coupling is taken to add to the polaron's mass as α = 8.88 would in a round band. The bands' mixing, which is left out, would make the polaron heavier. By direction and band, the masses run from about 1.7 to 7.7 or more, so one mass stands for them only roughly. The polaron's binding and mass count as no value, since so strongly coupled a carrier may well trap itself and hop, which a large polaron's model doesn't describe."]}, "run_times": {"this_property": ["r²SCAN DFPT Γ-point phonons, permittivity and Born charges with their ground state (12 atoms, 64 k-points, further k-points of its own for the field's response): 27 s on 16 vCPUs (Intel Xeon).", "r²SCAN single point with band energies, 2 runs (12 atoms, 64 k-points, bands at 77 k-points): 9 to 12 s each on 4 vCPUs (AMD EPYC).", "Together these used 8.6 vCPU-minutes."]}}